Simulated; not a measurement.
{"material": "amorphous Si₇₃C₂₇ at 2.174 g/cm³", "family": "covalent amorphous films", "design": {"base": "Si", "second": "C", "second_percent": 27, "third": null, "third_percent": 0, "fourth": null, "fourth_percent": 0, "packing": 89}, "nominal_atomic_percent": {"C": 27.0, "Si": 73.0}, "method": "One cell of this glass, which learned potentials quenched from the melt and DFT then relaxed. One cell's values scatter about the glass's. Springs hindered gas molecules from forming while it was hot, and where there is Si they also hinder any O from bonding to C or H. The density is an input. So fast a quench leaves far more dangling bonds than a real film has, and the composition may really crystallise or unmix. VASP then calculated the cells in r²SCAN+rVV10 at one k-point, without spin. A cell counts as relaxed if no force is over 0.15 eV/Å. A learned potential proposes how the ions follow a strain or a field, and directions in which it slides are pinned. That can leave one cell's modulus a fifth too high. The moduli are Voigt's averages, an upper bound. Neighbours are counted within 0.4 Å of the sum of their covalent radii but not across four-membered rings, and their means are over the atoms other than hydrogen. The mean bond length averages each kind of bond's median, and leaves out bonds to hydrogen. The formation energy is from the elements' crystals and molecules, whose runs had their own cutoff and k-meshes, with no correction. The electrons' responses are plain r²SCAN's. The spectrum is of independent electrons on a finer mesh, with the empty bands raised by HSE06's shift. The index is at 633 nm, from ε∞ in a finite field, with that spectrum's dispersion. A defect's absorption can pull a cell's index below √ε∞.", "check_against_measurements": {"summary": "Against measurements on deposited films, at their measured densities, this method's mean error, and its root-mean-square error in a change, were: Young's modulus 15% high and 31% (9 cases, and 4 with no value); index 31% high and 76% (10 cases, and 7 with no value); dielectric constant κ 4% low and 23% (13 cases, and 1 with no value). Over amorphous materials of all sorts, they were 1% high and 2% for 50 bond lengths, and 1% high and 13% for 53 coordination numbers. The index did no better than predicting no change. No formation energy or thermal conductivity was compared.", "properties": {"Young's modulus": {"bar": "missed, with an error in a change of 31%, against a bar of 22% and 143% for predicting no change", "least_change_taken_as_resolved": "37%"}, "dielectric constant κ": {"bar": "missed, with an error in a change of 23%, against a bar of 15% and 40% for predicting no change", "least_change_taken_as_resolved": "27%"}, "mean bond length": {"bar": "missed, with an error in a change of 2.7% among films, against a bar of 2% and 22% for predicting no change", "least_change_taken_as_resolved": "4%"}, "mean coordination number": {"bar": "missed, with an error in a change of 13% (15% among films), against a bar of 10% and 69% for predicting no change", "least_change_taken_as_resolved": "17%"}}, "failed": {"refractive index": "an error in a change of 76%, against a bar of 3.5% and 18% for predicting no change"}}, "atoms_in_the_cell": {"C": 27, "Si": 73}, "density_g_per_cm3": 2.174, "youngs_modulus_gpa": 121.251, "mean_coordination": 3.88, "mean_bond_length_angstrom": 2.145, "formation_energy_ev_per_atom": 0.314, "pressure_gpa": -5.777, "static_dielectric_constant": 14.6, "refractive_index": 3.518, "bulk_modulus_gpa": 61.181, "shear_modulus_gpa": 51.83, "electronic_dielectric_constant": 11.652, "hse06_gap_between_levels_at_gamma_ev": 0.777, "failures": [], "structure_from_the_learned_potential": {"cubic_cell_side_angstrom": 12.195, "positions_angstrom": {"C": [[1.174, 3.539, 10.83], [8.35, 9.857, 1.332], [9.476, 2.156, 1.424], [0.015, 6.534, 11.488], [0.598, 10.782, 11.185], [2.062, 8.653, 0.589], [10.529, 8.918, 10.28], [0.047, 6.912, 2.685], [9.634, 6.518, 1.121], [3.0, 1.424, 1.114], [10.636, 11.767, 2.673], [11.792, 4.342, 1.325], [12.128, 1.337, 0.389], [3.477, 11.406, 11.669], [10.367, 3.988, 11.285], [11.257, 9.169, 1.021], [2.976, 6.069, 11.613], [1.3, 11.289, 1.936], [9.892, 4.65, 3.675], [0.013, 2.111, 3.196], [1.368, 8.274, 9.681], [11.964, 0.969, 9.545], [4.174, 8.733, 10.576], [9.456, 7.882, 3.492], [1.844, 5.476, 8.736], [9.909, 11.665, 11.701], [11.602, 6.922, 8.14]], "Si": [[3.883, 3.067, 1.435], [0.354, 7.78, 0.879], [10.887, 5.513, 0.096], [2.262, 10.821, 5.535], [2.202, 2.643, 5.829], [1.892, 10.093, 3.341], [7.253, 9.581, 9.806], [1.5, 5.385, 10.611], [10.242, 3.814, 9.381], [4.282, 9.476, 6.328], [3.782, 10.443, 10.062], [4.841, 10.324, 2.348], [7.981, 1.178, 2.125], [4.203, 2.863, 4.44], [9.383, 9.148, 8.91], [3.261, 8.601, 2.087], [10.517, 5.417, 7.586], [10.262, 8.699, 5.006], [4.534, 6.588, 2.496], [7.578, 8.109, 3.921], [10.741, 3.251, 2.441], [0.357, 8.29, 4.048], [8.246, 10.209, 4.935], [10.353, 6.35, 2.889], [0.856, 5.186, 2.472], [9.609, 8.43, 1.58], [8.721, 0.807, 7.221], [4.595, 11.049, 4.585], [8.626, 2.079, 9.224], [11.292, 0.766, 4.147], [12.043, 3.176, 12.079], [2.768, 0.937, 11.434], [0.206, 2.808, 9.26], [10.683, 4.109, 5.375], [4.788, 5.816, 11.193], [5.562, 10.533, 8.245], [10.498, 0.623, 0.955], [9.543, 1.949, 5.334], [10.134, 0.406, 10.013], [2.038, 3.754, 8.082], [6.208, 6.173, 4.417], [4.411, 12.158, 0.915], [11.848, 10.436, 2.255], [7.909, 4.625, 3.475], [1.306, 7.14, 8.132], [1.91, 10.519, 0.275], [5.62, 1.062, 5.035], [0.119, 11.838, 8.182], [11.771, 7.645, 9.979], [5.72, 7.914, 10.608], [8.14, 10.891, 11.921], [1.177, 1.055, 1.798], [0.879, 0.486, 6.029], [2.946, 2.901, 10.221], [6.872, 11.757, 6.496], [2.939, 5.285, 1.294], [2.654, 7.905, 11.13], [6.174, 6.92, 0.785], [8.054, 5.453, 1.183], [2.048, 8.415, 6.05], [1.393, 10.173, 9.544], [7.494, 2.291, 4.071], [11.063, 10.105, 11.538], [10.092, 7.671, 7.216], [6.659, 0.55, 0.269], [5.009, 3.526, 11.436], [8.795, 11.198, 2.764], [10.018, 11.26, 8.101], [8.843, 3.398, 0.081], [0.633, 3.547, 4.322], [0.583, 0.428, 11.095], [7.077, 2.383, 11.029], [6.763, 9.02, 1.886]]}}, "structure_relaxed_by_dft": {"cubic_cell_side_angstrom": 12.195, "positions_angstrom": {"C": [[1.185, 3.544, 10.824], [8.342, 9.848, 1.323], [9.461, 2.148, 1.419], [0.031, 6.534, 11.508], [0.574, 10.783, 11.179], [2.058, 8.666, 0.599], [10.481, 8.878, 10.307], [0.042, 6.912, 2.7], [9.621, 6.512, 1.129], [3.006, 1.415, 1.122], [10.626, 11.765, 2.67], [11.782, 4.335, 1.342], [12.134, 1.34, 0.382], [3.466, 11.419, 11.659], [10.379, 3.98, 11.297], [11.257, 9.169, 1.021], [2.989, 6.073, 11.666], [1.292, 11.299, 1.939], [9.904, 4.634, 3.694], [0.022, 2.104, 3.189], [1.35, 8.279, 9.701], [11.943, 0.969, 9.521], [4.141, 8.751, 10.525], [9.459, 7.889, 3.484], [1.905, 5.496, 8.764], [9.89, 11.67, 11.69], [11.613, 6.921, 8.134]], "Si": [[3.923, 3.053, 1.526], [0.354, 7.777, 0.883], [10.899, 5.503, 0.11], [2.344, 10.9, 5.479], [2.202, 2.666, 5.855], [1.881, 10.111, 3.338], [7.245, 9.553, 9.804], [1.527, 5.395, 10.623], [10.245, 3.835, 9.384], [4.295, 9.497, 6.271], [3.74, 10.48, 10.054], [4.858, 10.341, 2.31], [7.961, 1.165, 2.113], [4.264, 3.019, 4.624], [9.36, 9.131, 8.903], [3.245, 8.653, 2.098], [10.53, 5.425, 7.588], [10.263, 8.689, 5.016], [4.365, 6.569, 2.558], [7.607, 8.195, 3.904], [10.751, 3.222, 2.439], [0.358, 8.307, 4.05], [8.248, 10.26, 4.978], [10.343, 6.341, 2.893], [0.847, 5.173, 2.5], [9.616, 8.429, 1.573], [8.748, 0.805, 7.262], [4.723, 11.07, 4.548], [8.641, 2.099, 9.241], [11.308, 0.756, 4.146], [12.062, 3.181, 12.085], [2.752, 0.955, 11.426], [0.191, 2.81, 9.249], [10.705, 4.088, 5.389], [4.857, 5.86, 11.333], [5.532, 10.556, 8.293], [10.495, 0.636, 0.931], [9.565, 1.911, 5.347], [10.119, 0.391, 9.984], [2.023, 3.756, 8.097], [6.327, 6.189, 3.858], [4.407, 12.17, 0.894], [11.834, 10.457, 2.226], [7.974, 4.455, 3.428], [1.313, 7.117, 8.187], [1.889, 10.534, 0.263], [5.604, 1.091, 5.101], [0.108, 11.815, 8.17], [11.758, 7.643, 10.001], [5.637, 7.869, 10.35], [8.122, 10.89, 11.908], [1.18, 1.068, 1.8], [0.892, 0.49, 6.027], [2.998, 2.902, 10.206], [6.832, 11.825, 6.577], [2.892, 5.226, 1.28], [2.642, 7.91, 11.148], [6.139, 6.832, 0.962], [8.065, 5.398, 1.207], [2.054, 8.44, 6.064], [1.376, 10.176, 9.54], [7.508, 2.181, 4.102], [11.043, 10.1, 11.518], [10.065, 7.657, 7.215], [6.641, 0.55, 0.254], [5.014, 3.541, 11.481], [8.786, 11.192, 2.753], [10.026, 11.217, 8.081], [8.846, 3.363, 0.059], [0.633, 3.533, 4.342], [0.581, 0.438, 11.075], [7.059, 2.382, 11.014], [6.749, 9.009, 1.854]]}}, "run_times": ["melt and quenches on learned NEPs in LAMMPS, and an anneal on PET-MAD-S 1.6, 6 runs (100 atoms): 4,053 to 4,363 s each on 4 vCPUs (AMD EPYC).", "r²SCAN+rVV10 relaxation in VASP, 6 runs (100 atoms): 582 to 1,621 s each on 16 vCPUs (AMD EPYC).", "r²SCAN response to a field in VASP, 3 runs (100 atoms): 1,654 to 2,777 s each on 16 vCPUs (AMD EPYC).", "r²SCAN+rVV10 force constants in VASP, 3 runs (100 atoms): 651 to 1,028 s each on 16 vCPUs (AMD EPYC).", "r²SCAN+rVV10 elastic constants in VASP, 6 runs (100 atoms): 803 to 2,615 s each on 16 vCPUs (AMD EPYC, Intel Xeon).", "HSE06 levels in VASP, 4 runs (100 atoms): 90 to 232 s each on 16 vCPUs (AMD EPYC).", "r²SCAN optical spectrum in VASP, 4 runs (100 atoms): 374 to 1,327 s each on 16 vCPUs (AMD EPYC, Intel Xeon).", "r²SCAN response to a field in VASP, with no result: 119 s on 16 vCPUs (AMD EPYC)."]}